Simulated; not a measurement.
{"formula": "CdSiAs2", "space_group": "I-42d", "property": "relaxed structure and ground state", "method": {"name": "rVV10", "program": "VASP 6.6.1", "in_general": "The crystal is relaxed with density functional theory in VASP, a plane-wave PAW code, using rVV10, a nonlocal van der Waals functional, with spin. DFT starts from a learned potential's guess (PET-MAD or PET-OMat) where that lies near the starting structure, and from the starting structure too where the guess goes far. A few collinear magnetic orders are tried wherever a moment survives, and the relaxation keeps the starting symmetry unless such an order lowers it. All this is at 0 K, for perfectly ordered crystals, without zero-point energy, spin–orbit coupling or a Hubbard U. VASP gives the energies, forces and stresses, and our own optimiser moves the atoms and the cell, with the stress corrected for the finite cutoff."}, "structure": {"cell": {"a": 6.007, "c": 11.134}, "sites": [["Cd", "4a", 0, 0, 0], ["Si", "4b", 0, 0, 0.5], ["As", "8d", 0.2889, 0.25, 0.125]], "relaxed_in": "rVV10", "starting_structure": "a calculated one from the Materials Project", "before_relaxation": {"space_group": "I-42d", "cell": {"a": 5.915, "c": 10.983}, "sites": [["Cd", "4a", 0, 0, 0], ["Si", "4b", 0, 0, 0.5], ["As", "8d", 0.2907, 0.25, 0.125]]}}, "values": {"volume_Å3_per_atom": 25.11, "density_g_per_cm3": 4.8, "formation_energy_eV_per_atom": -0.092, "band_gap_eV": 0.12, "least_direct_gap_eV": 0.12, "magnetic_order": "none"}, "notes_on_the_results": {"notes": ["Relaxed CdSiAs₂: space group I-42d, 8 atoms in the primitive cell, 25.11 Å³ per atom, 4.80 g/cm³", "Neighbours: Cd has 4 As at 2.68 Å [CdAs₄ tetrahedron, angles 106 to 118°]. Si has 4 As at 2.41 Å [SiAs₄ tetrahedron]. As has 2 Si at 2.41 Å (116° apart) and 2 Cd at 2.68 Å.", "Formation energy: −0.092 eV per atom, from hcp Cd (space group P6_3/mmc), Si (space group Fd-3m) and grey As (space group R-3m).", "Magnetism: no moments survive from a start with parallel spins.", "Band gap (rVV10): 0.12 eV, direct, at Γ."]}, "run_times": {"this_calculation": ["VASP, rVV10 single point, 3 runs (8 atoms): from 34 s (3×3×3 k-mesh, spin-polarised, light settings) to 38 s (128 k-points) on 16 vCPUs, summing to 1.8 min.", "The learned potential PET-OMat, finite-difference Hessian to precondition DFT's relaxation (8 atoms): 9 s on 4 vCPUs (AMD EPYC).", "VASP, rVV10 relaxation (8 atoms, 75 k-points, 3 steps): 82 s on 16 vCPUs (AMD EPYC).", "VASP, rVV10 single point with band energies (8 atoms, 5×5×5 k-mesh, bands at 76 k-points): 72 s on 16 vCPUs (Intel Xeon).", "Together these used 70 vCPU-minutes."]}}